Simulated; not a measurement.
{"formula": "Cs2KPuO5", "space_group": "Immm", "property": "electric field gradients and quadrupole couplings", "method": {"name": "r²SCAN+U (U = 1 eV on Pu)", "program": "dft", "known_error": "In our tests on 74 crystals, none a known magnet or with a U, 83 quadrupole couplings lay typically 10% from the measured ones, but small ones can be far off, and in four salts with nearly degenerate d orbitals Fe's Mössbauer splittings were mostly 1.6 to 3 times too large."}, "notes": ["The gradients are for atoms at rest. Vzz is the tensor's principal value of largest size. A coupling is the size of eQVzz/h, for the isotope's tabulated quadrupole moment Q (Stone, IAEA, INDC(NDS)-0833, 2021). A site's number counts its element's sites in the structure's order.", "Spin–orbit coupling is left out, which can move the gradients at and beside Pu. In our tests it moved some heavy elements' by next to nothing, and Bi's in Bi₂Se₃ by over half.", "The gradients are those of the magnetic state, whose order, uneven filling of the orbitals or slight distortion can give a site a gradient or an asymmetry that the structure's symmetry forbids. Where it makes a site's atoms differ, the largest is given. An NQR line leaves out the hyperfine field of that order, which would split it.", "The remaining notes are on the crystal's structure and ground state.", "With spin–orbit coupling a gap in r²SCAN+U is usually too narrow, so it needn't be nearer the real one than the gap without.", "r²SCAN+U can choose the wrong magnetic order, or give one to a crystal that really has none."], "caution": "The crystal's structure or ground state is in some doubt; see the notes after the results.", "values": {"sites": {"Cs": {"Vzz_1e21_V_per_m2": -16.6, "asymmetry": 0.05, "isotope": "133Cs", "quadrupole_coupling_size_MHz": 1.38, "highest_NQR_line_MHz": 0.296}, "K": {"Vzz_1e21_V_per_m2": 2.91, "asymmetry": 0.1, "Vzz_axis": "along c", "isotope": "39K", "quadrupole_coupling_size_MHz": 4.25, "highest_NQR_line_MHz": 2.13}, "Pu": {"Vzz_1e21_V_per_m2": null}, "O1": {"Vzz_1e21_V_per_m2": 5.52, "asymmetry": 0.15, "isotope": "17O", "quadrupole_coupling_size_MHz": 3.42, "highest_NQR_line_MHz": 1.02}, "O2": {"Vzz_1e21_V_per_m2": 5.54, "asymmetry": 0.44, "isotope": "17O", "quadrupole_coupling_size_MHz": 3.43, "highest_NQR_line_MHz": 0.992}}}, "structure": {"cell": {"a": 4.331, "b": 6.287, "c": 13.75}, "sites": [["Cs", "4i", 0, 0, 0.2768], ["K", "2b", 0, 0.5, 0.5], ["Pu", "2d", 0.5, 0, 0.5], ["O", "2c", 0.5, 0.5, 0], ["O", "8l", 0, 0.2833, 0.0998]], "relaxed_in": "r²SCAN+U (U = 1 eV on Pu)", "starting_structure": "a calculated one from the Alexandria database"}, "ground_state": {"method": "r²SCAN+U", "program": "dft", "energy_above_hull_meV_per_atom": 22, "magnetic_order": "antiferromagnetic"}, "notes_on_the_results": {"notes": ["In 10²¹ V/m², Vzz comes out as −49.2 (asymmetry 0.10) at Pu. That isn't given as a value, since the f shell may be partly filled, and this calculation can't be relied on for which of its orbitals are filled.", "The remaining notes are on the crystal's structure and ground state.", "The ground state's moments on plutonium are the spins alone, without the orbital moments that spin–orbit coupling brings. The real moments on plutonium, and their order, may be quite different, or they may vanish.", "The electrons with a U may settle in several states, and this is the lowest that a search found in this cell."]}, "run_times": {"this_property": ["r²SCAN+U single point with electric field gradients (18 atoms, 120 k-points, spin-polarised): 40 s on 16 vCPUs (Intel Xeon)."]}}